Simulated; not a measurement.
{"material": "amorphous As₂₅Te₅₇Se₁₈", "nominal_atomic_percent": {"As": 25.0, "Se": 18.0, "Te": 57.0}, "how_its_cells_were_made": "A learned potential (a NEP) cooled 6 melts of about 100 atoms (starting temperature 1200 K) at 0.7 K/ps, under 0.3 GPa, and another, PET-MAD, annealed them. VASP, in r²SCAN+rVV10 without spin, then relaxed each glass's atoms and volume at 0 K. The melts were cooled under a load, which was chosen to bring six trial glasses near their measured densities. So fast a quench leaves more disorder than a real glass has, and the composition may really crystallise or unmix.", "cell": "Number 3 of 6. One cell's values scatter about the glass's.", "atoms_in_the_cell": {"As": 24, "Se": 18, "Te": 56}, "structure": {"method": "A learned potential's quench, last relaxed in r²SCAN+rVV10 by our DFT code.", "cubic_cell_side_angstrom": 14.743, "positions_angstrom": {"As": [[0.8, 2.14, 2.85], [9.71, 8.43, 5.82], [14.31, 3.42, 9.93], [7.98, 0.76, 8.18], [12.27, 5.95, 0.53], [14.52, 5.5, 11.28], [8.45, 14.23, 4.44], [5.27, 12.98, 8.3], [0.94, 11.37, 2.95], [13.1, 13.07, 4.36], [11.74, 11.95, 11.01], [2.0, 4.77, 12.13], [7.03, 5.58, 13.82], [3.34, 14.57, 1.62], [2.04, 4.94, 4.84], [2.6, 10.35, 13.23], [8.91, 11.08, 2.81], [14.09, 4.16, 2.76], [1.29, 5.86, 2.67], [10.79, 4.33, 12.18], [7.11, 8.13, 11.17], [11.38, 8.71, 9.02], [1.0, 4.37, 8.08], [5.53, 10.04, 4.28]], "Se": [[13.88, 12.73, 2.13], [0.05, 11.56, 5.23], [3.31, 3.78, 8.57], [2.99, 9.06, 0.47], [2.94, 3.14, 3.46], [1.61, 8.57, 11.85], [6.98, 7.99, 13.6], [2.74, 12.99, 3.31], [10.99, 9.91, 2.64], [1.23, 4.79, 14.41], [7.45, 9.11, 3.19], [10.14, 2.49, 13.63], [6.36, 14.46, 6.69], [6.32, 9.61, 6.6], [9.17, 8.53, 8.19], [0.66, 11.45, 14.13], [14.52, 4.08, 5.24], [10.54, 6.35, 13.61]], "Te": [[14.24, 0.65, 5.15], [13.31, 6.84, 5.9], [0.91, 13.54, 12.63], [10.31, 1.38, 11.31], [6.33, 2.29, 0.55], [12.87, 0.17, 11.79], [7.51, 14.31, 0.69], [2.64, 0.28, 5.83], [4.94, 10.68, 1.05], [4.83, 6.78, 11.17], [4.1, 14.71, 9.95], [13.85, 7.94, 0.05], [9.71, 1.51, 6.27], [10.36, 5.92, 5.16], [9.53, 4.87, 8.46], [1.2, 0.99, 0.52], [11.97, 6.08, 9.06], [2.07, 8.81, 5.77], [4.42, 6.19, 8.49], [10.7, 12.8, 8.73], [8.64, 10.93, 14.17], [6.33, 13.34, 3.04], [5.98, 5.72, 2.79], [13.59, 3.85, 14.2], [13.02, 14.32, 7.98], [9.6, 13.2, 12.68], [14.51, 7.82, 3.49], [4.0, 7.83, 4.0], [6.35, 14.62, 11.73], [10.98, 9.59, 0.03], [1.69, 1.2, 8.18], [5.88, 10.51, 11.12], [4.46, 1.46, 13.33], [14.02, 10.86, 9.57], [3.17, 12.33, 6.84], [6.62, 3.06, 8.38], [6.33, 3.49, 5.67], [9.43, 11.92, 5.28], [7.78, 12.33, 10.23], [4.35, 13.06, 14.43], [7.42, 6.01, 5.46], [12.08, 1.87, 3.85], [11.74, 2.09, 8.08], [1.32, 2.31, 11.52], [9.26, 3.28, 2.05], [4.76, 5.01, 0.21], [4.09, 9.51, 7.81], [12.15, 9.39, 5.94], [0.71, 6.77, 9.17], [1.58, 12.46, 10.15], [8.47, 5.89, 1.37], [13.84, 8.96, 11.95], [8.46, 4.83, 11.04], [11.99, 13.98, 14.24], [10.37, 9.61, 11.32], [9.95, 0.14, 2.25]]}}, "density": {"method": "The volume that VASP's r²SCAN+rVV10 gave after the learned potential's quench.", "known_error": "It was about 4% under the measured density in 32 chalcogenide glasses and films.", "g_per_cm3": 5.37}, "thermal_conductivity": {"method": "Calculated by the harmonic theory of Allen and Feldman, in r²SCAN+rVV10 without spin, by our plane-wave PAW DFT code. That relaxed the cell's atoms again at its volume, to 0.003 eV/Å, and found its force constants by perturbation theory, at 300 eV and Γ. They were interpolated to 4×4×4 wavevectors. The long-ranged forces of the Born charges are left out in this cell, where the filled and empty levels at that k-point, which may be a defect's, lie within 0.5 eV, and the levels there are smeared by 0.05 eV. A mode's diffusivity sums its couplings to the others by the heat flux, and we gave that sum's delta function a Gaussian's standard deviation of 0.3 meV, which is four spacings of the lower half of the modes. The modes have Bose–Einstein statistics, and the structure is frozen at every temperature. Anharmonicity, the long free paths of sound waves, any electrons' heat and a film's interfaces are left out.", "known_error": "It usually reads low, and it failed its check on changes. For about 35 chalcogenide glasses and films at room temperature, it gave a median of about 0.75 of the measured value, and 0.6 to 1.15 for eight in ten. Most bulk selenides read about 0.7, as did Ge₂Sb₂Te₅, the best-measured film, while one laboratory's films and two Te-rich glasses mostly read high. It followed the changes among bulk Ge–Ga–Se glasses, but among like tellurides it did worse than assuming none. Other temperatures are unchecked, and many such glasses soften or crystallise below 600 K.", "cautions": ["Some of these results are doubtful; see the notes after them."], "at_300_k_w_per_m_k": 0.138, "along_x_y_and_z_at_300_k_w_per_m_k": [0.135, 0.146, 0.134], "by_temperature_w_per_m_k": {"100 K": 0.131, "150 K": 0.136, "200 K": 0.137, "250 K": 0.138, "300 K": 0.138, "400 K": 0.139, "500 K": 0.139, "600 K": 0.139}, "notes_on_the_results": {"cautions": ["In this cell, some interpolated modes away from Γ are imaginary, and are left out."]}}, "run_times": ["r²SCAN+rVV10 relaxation, perturbation theory and Allen–Feldman sums in our DFT code (98 atoms): 1,434 s on 16 vCPUs (AMD EPYC)."]}